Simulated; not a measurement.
{"formula": "SrPdAg2In", "space_group": "Imm2", "property": "relaxed structure and formation energy", "method": {"name": "r²SCAN", "program": "dft", "known_error": "On alloys and other crystals with few anions or none in our tests, it missed measured formation enthalpies by 0.05 eV per atom and volumes by 1.5% on average. Its competing phases and elements may have used any of our builds. Put on one zero, their energies agreed within 0.13 meV per atom in nine of ten, but about one magnetic run in fifty ended in another state."}, "notes": ["A learned potential took the relaxation's first steps, and DFT finished it. No distortion of lower symmetry was looked for, except any that an order of spins or orbitals brings, so the crystal may be unstable against one.", "The hull is built from a list of measured and predicted phases of these elements, in the same method. Most of those were relaxed by a learned potential and then loosely by DFT, which in a few left the potential's cell as it was.", "In our tests the cohesive energies of 22 transition metals missed by 0.4 eV per atom on average, and a compound carries its elements' errors in proportion.", "The states at the Fermi level are averaged over about 0.1 eV.", "A label such as Ag1 counts that element's sites, in the structure's order.", "The formation energy is relative to fcc Sr (ferromagnetic in r²SCAN, unlike the real metal; the moments lower that metal by about 8 meV per Sr atom), fcc Pd (ferromagnetic in r²SCAN, unlike the real metal; the moments lower that metal by about 10 meV per Pd atom), fcc Ag and tetragonal In.", "Our list of phases has no other structure of this formula, so none was compared."], "values": {"formation_energy_eV_per_atom": -0.367, "energy_above_hull_meV_per_atom": 90, "cohesive_energy_eV_per_atom": 3.17, "band_gap_eV": 0.0, "states_at_fermi_level_per_eV_per_atom": 0.44, "unenhanced_sommerfeld_coefficient_mJ_per_K2_per_mol_of_atoms": 1.03, "density_g_per_cm3": 7.53, "volume_Å3_per_atom": 23.12, "magnetic_order": "none", "dimensions_of_bonding": 3, "is_polar": true, "nearest_neighbours_Å": {"Pd–Ag": 2.69, "Pd–In": 2.72, "Sr–Pd": 3.29}, "neighbours": {"Sr": "4 Pd at 3.29 Å, 6 Ag (4 at 3.38 and 2 at 3.53 Å) and 4 In (2 at 3.75 and 2 at 3.84 Å)", "Pd": "3 Ag (1 at 2.69 and 2 at 2.78 Å), 2 In at 2.72 Å and 4 Sr at 3.29 Å", "Ag1": "1 Pd at 2.69 Å, 2 Ag at 2.81 Å, 2 In at 2.86 Å and 4 Sr at 3.38 Å", "Ag2": "2 Pd at 2.78 Å, 2 Ag at 2.81 Å, 4 In at 3.05 Å and 2 Sr at 3.53 Å", "In": "2 Pd at 2.72 Å, 6 Ag (2 at 2.86 and 4 at 3.05 Å) and 4 Sr (2 at 3.75 and 2 at 3.84 Å)"}, "lowest_mixture_of_other_formulas": [{"formula": "SrAg5", "space_group": "P6/mmm", "share_of_atoms": 0.48, "formation_energy_eV_per_atom": -0.181, "structure_is_from": "the Materials Project"}, {"formula": "SrPd3In2", "space_group": "P6mm", "share_of_atoms": 0.24, "formation_energy_eV_per_atom": -0.719, "structure_is_from": "our own calculations"}, {"formula": "SrPdIn2", "space_group": "Cmcm", "share_of_atoms": 0.16, "formation_energy_eV_per_atom": -0.697, "structure_is_from": "the Materials Project"}, {"formula": "SrPdIn", "space_group": "Pnma", "share_of_atoms": 0.12, "formation_energy_eV_per_atom": -0.72, "structure_is_from": "the Materials Project"}], "energy_above_that_mixture_meV_per_atom": 90}, "structure": {"cell": {"a": 4.129, "b": 4.494, "c": 12.463}, "sites": [["Sr", "2a", 0, 0, 0], ["Pd", "2a", 0, 0, 0.401], ["Ag", "2a", 0, 0, 0.6168], ["Ag", "2b", 0, 0.5, 0.2699], ["In", "2b", 0, 0.5, 0.7593]], "relaxed_in": "r²SCAN", "before_relaxation": {"source": "a calculated one from the Alexandria database", "space_group": "Imm2", "cell": {"a": 4.158, "b": 4.522, "c": 12.674}, "sites": [["Sr", "2a", 0, 0, 0], ["Pd", "2a", 0, 0, 0.4032], ["Ag", "2a", 0, 0, 0.6171], ["Ag", "2b", 0, 0.5, 0.2713], ["In", "2b", 0, 0.5, 0.761]]}}, "notes_on_the_results": {"notes": ["No lower state came from starting with parallel spins."]}, "run_times": {"relaxation_and_ground_state": ["The learned potential PET-MAD, first guess at the structure, which DFT may not use (5 atoms): 13 s on 4 vCPUs (AMD EPYC).", "r²SCAN single point, 5 runs (5 atoms): from 12 s (72 k-points, spin-polarised) to 29 s (768 k-points) on 4 vCPUs (AMD EPYC), summing to 91 s.", "r²SCAN relaxation (5 atoms, 432 k-points, 5 steps): 33 s on 4 vCPUs (AMD EPYC).", "r²SCAN relaxation (5 atoms, 768 k-points, 5 steps): 13 s on 16 vCPUs (AMD EPYC).", "r²SCAN single point with band energies (5 atoms, 392 k-points, bands at 306 k-points): 43 s on 4 vCPUs (AMD EPYC).", "Together these used 15 vCPU-minutes."]}}